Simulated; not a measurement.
{"property": "capture of carriers at a defect's level", "host": "rutile GeO₂", "formula": "GeO2", "space_group": "P4_2/mnm", "defect": "Ru on a site of Ge", "symbol": "Ru_Ge", "level": "(0/-1)", "series": ["Capture at the levels of Ru_Ge in rutile GeO₂", "Capture at the (0/-1) level of Ru_Ge in rutile GeO₂, alone and with a neighbouring defect", "Capture at the (0/-1) level of defects on a site of Ge in rutile GeO₂", "Capture at the (0/-1) level of Ru on a cation's site, in several hosts"], "method": "Every value is calculated by DFT, and not measured, in our plane-wave PAW DFT code. Each is under its method's name: the screened hybrid HSE06; DD-r²SCAN, which is r²SCAN with a share of 1/ε∞ = 0.249 of unscreened exact exchange; the middle-range hybrid HISS; or plain r²SCAN, whose gap is too narrow. The cell has 144 sites, on r²SCAN's lattice, with one mean-value k-point and smooth cutoffs centred on 510 eV (HSE06 and HISS) and 540 eV (DD-r²SCAN and r²SCAN). Each charge's start came from a search of many sites, shapes and spins in r²SCAN and HSE06. HSE06 relaxed those starts. To find two states that a downhill path joins, one charge's structure is then given the other charge and relaxed. Each method relaxed both states at those spins, and followed each along the line through the minima, with closed shells kept unpolarised. Lower electronic states were searched for at both minima's structures, and not at the other points. The points take a looser SCF tolerance than the default, which moved a test's energy by under 0.2 meV. Where the carrier leaves its orbital on the defect, the difference of the two curves is extended as a straight line. Levels have Kumagai and Oba's correction (Phys. Rev. B 89, 195205), and count from that method's own band edges. The ions beyond the cell are added, as a second vibration that a point charge displaces, to the relaxation energies, Huang–Rhys factors, light, barriers and cross-sections. Cross-sections follow Alkauskas, Yan and Van de Walle (Phys. Rev. B 90, 075202), on each method's anharmonic curves. All take HSE06's electron–phonon coupling with the bands within 26 meV of the edge, uncorrected for the cell's charge, and a point charge's Sommerfeld factor at HSE06's harmonic mean mass. That analysis is by our own code. There is no spin–orbit coupling, dispersion term, vibrational entropy or narrowing of the gap by vibrations.", "lab_check": {"result": "This kind missed most of the marks that were set before it was compared with measurements. Only its levels passed. The figures are HSE06's, mostly for Si, Ge and GaN, and no gate oxide or silicon nitride was checked.", "levels": "Passed in HSE06 and DD-r²SCAN, and missed in the other two. 55 of 57 were found, and missed by 0.13 eV on average (10% of the gap), and by up to 0.67. DD-r²SCAN's missed by 0.13, HISS's by 0.18 and r²SCAN's by 0.28. Differences within a host missed by 0.14 eV, which is 90% of their mean size, though those over 0.2 eV had the right sign in 93% of pairs. The only three in oxides (Ga₂O₃ and ZnO) were all about 0.4 eV too shallow (34 to 71% of their depth). HSE06's gaps of GaN and AlN are 8% too narrow, and the other hybrids' 5 to 16% too wide. Oxides' gaps may be further off.", "relaxation_energies": "Missed. 20 were too large by 0.17 eV on average (53% of the measured mean), as an offset and not a factor, and the other hybrids' were larger still. In GaN about 0.07 eV of that comes from how the measured ones are defined. Changes within a host were good to 28%, and those over 0.1 eV had the right sign in 96% of pairs. Ten phonon energies were 37% too low, largely as they leave out the ions beyond the cell.", "light": "Missed. All 16 energies were too low, by 0.45 eV on average (17%; DD-r²SCAN's missed by 12% and HISS's by 11%) and by up to 1.3 in ZnO, though changes over 0.2 eV within a host all had the right sign. Ten widths in GaN were within 11% on average, but their order was unreliable.", "cross_sections": "Missed badly. 30 of 44 got a value. The 16 that release under three times their relaxation energy were off by a median factor of 10, and by up to 10⁵. The other 14 were off by a median factor of about 6,000, and by up to 10¹⁰ or more, nearly all too low, as were all 7 at attractive centres.", "barriers": "Missed. The cross-sections' own had a value for only 11, which missed by 0.02 eV on average, or as much as their size. Of the 16 classical barriers on the curves, 8 were under 0.1 eV, and the rest were 0.12 to 2.3 eV. So a high barrier or a small cross-section here doesn't show that the real capture is slow."}, "known_error": "A random sample, of 69 levels of 25 defects, was repeated in HSE06 in a cell about twice as large, at one k-point. In gaps over 2 eV the levels moved by 0.3% of the gap on average, the relaxation energies by 1.5% of their mean and the barriers by 5% of theirs. In narrower gaps those were 1.3%, 7% and 27%, the last mostly in a few cases. Cross-sections typically moved under twofold, but at worst by over 10⁵ (in Ge). By the later, fuller set of those repeats, about one in nine distances between the minima, and one in seven Huang–Rhys factors, moved by 10% or more. Searching 26 crossings in all coordinates changed their barriers by about 20% of their mean, and lowered 5 by over 0.1 eV. In a small cell, VASP's HSE06 repeated 172 sums of the two relaxation energies to 0.3% of their mean in the wider gaps, and to 0.5% in the narrower. In one more it ended in another electronic state, and was 55% higher. A barrier that rests on an extended curve is rough. Searching 47 defects again, with three times the random moves, found a state that was over 0.1 eV lower at 5 of their 154 stable charges (3%), all in oxides.", "definitions": "Q is the mass-weighted distance along the straight line from the higher charge's minimum (x = 0) to the lower's (x = 1). A charge's relaxation energy is its energy at the other's structure above its own minimum. Its phonon energy is from the cell's curvature along Q about that minimum, and its Huang–Rhys factor counts the phonons in its relaxation. A barrier on the curves is the least classical energy at which the two states meet, with the carrier at its band's edge. Tunnelling or a crossing off the line can make a real activation energy far lower, and a repulsive centre's field adds to it. Marcus's is (released − λ)²/4λ, for the mean relaxation energy λ, where the two are within twofold. A capture is inverted if it releases more than the final charge's relaxation energy. Light's energies are vertical ones, between the level and that band's edge. They're given where they lie in the gap and both charges keep the carrier on the defect, and don't show that it glows. A width is at half height, for a Gaussian. It takes one vibration along the line for all those in the cell, and so is narrower than they would give wherever soft and stiff ones both take part. A cross-section is for direct capture by many phonons alone, into one final structure, and is the coefficient over √(3kT/m), with the density-of-states mass. It leaves out capture through excited or hydrogen-like states, other vibrations, Auger capture and light, so a real one can be far larger. The carrier is taken to be in its band, though many oxides trap holes by themselves. A host's atom between the sites, with an empty site beside it, has sometimes just swung aside by about 1 Å, with its bonds whole. A small v is a vacancy.", "band_gap_eV": {"HSE06": 3.77, "DD-r²SCAN": 5.0, "HISS": 5.04, "r²SCAN": 2.5}, "level_above_valence_band_eV": {"HSE06": 2.91, "DD-r²SCAN": 3.46, "HISS": 3.32, "r²SCAN": 2.27}, "distance_between_the_minima_u½Å": {"HSE06": 0.8, "DD-r²SCAN": 0.81, "HISS": 0.82, "r²SCAN": 0.77}, "longest_move_of_an_atom_Å": {"HSE06": 0.05, "DD-r²SCAN": 0.05, "HISS": 0.05, "r²SCAN": 0.04}, "part_of_each_relaxation_energy_from_ions_beyond_the_cell_eV": 0.32, "states": [{"charge": 0, "net_spin_μB": 2, "structure_in_HSE06": "One Ru lies on a 6-fold site of Ge, with 6 O at 1.95 Å.", "relaxation_energy_eV": {"HSE06": 0.74, "DD-r²SCAN": 0.79, "HISS": 0.82, "r²SCAN": 0.68}, "phonon_energy_meV": {"HSE06": 75, "DD-r²SCAN": 77, "HISS": 78, "r²SCAN": 71}, "Huang_Rhys_factor": {"HSE06": 9.2, "DD-r²SCAN": 9.6, "HISS": 9.9, "r²SCAN": 8.6}}, {"charge": -1, "net_spin_μB": 1, "structure_in_HSE06": "One Ru lies on a 6-fold site of Ge, with 6 O at 1.98 to 2.00 Å.", "relaxation_energy_eV": {"HSE06": 0.74, "DD-r²SCAN": 0.78, "HISS": 0.81, "r²SCAN": 0.68}, "phonon_energy_meV": {"HSE06": 74, "DD-r²SCAN": 76, "HISS": 78, "r²SCAN": 71}, "Huang_Rhys_factor": {"HSE06": 9.2, "DD-r²SCAN": 9.6, "HISS": 9.9, "r²SCAN": 8.5}}], "electron_capture": {"reaction": "Ru_Ge(0) + e⁻ → Ru_Ge(-1)", "centre": "neutral", "energy_released_eV": {"HSE06": 0.87, "DD-r²SCAN": 1.54, "HISS": 1.72, "r²SCAN": 0.23}, "barrier_on_the_curves_eV": {"HSE06": 0.01, "r²SCAN": 0.07}, "Marcus's_barrier_eV": {"HSE06": 0.01, "DD-r²SCAN": 0.18, "HISS": 0.25, "r²SCAN": 0.07}, "emitted_light_eV": {"HSE06": 0.13, "DD-r²SCAN": 0.76, "HISS": 0.9}, "its_width_at_0_K_eV": {"DD-r²SCAN": 0.6, "HISS": 0.61}, "absorbed_light_that_frees_the_carrier_eV": {"HSE06": 1.61, "DD-r²SCAN": 2.32, "HISS": 2.54, "r²SCAN": 0.91}, "doubts_on_the_cross_section": "The coupling along the line is very weak, as it is where symmetry forbids it, so other vibrations, or a band just past the edge, may carry the capture.", "direct_multiphonon_cross_section_at_300_K_cm²": {"HSE06": 3.6e-23, "DD-r²SCAN": 2.2e-24, "HISS": "under 1e-24", "r²SCAN": 3.3e-24}, "in_HSE06": {"coupling_eV_per_u½Å": 0.0, "coupling_taken_at": "Ru_Ge(-1)", "Sommerfeld_factor_at_300_K": 1.0, "coefficient_at_300_K_cm³_per_s": 8.1e-16, "cross_section_cm²": {"150 K": 5.2e-23, "450 K": 2.9e-23}, "its_activation_energy_near_300_K_eV": -0.01}}, "hole_capture": {"reaction": "Ru_Ge(-1) + h⁺ → Ru_Ge(0)", "centre": "attractive", "energy_released_eV": {"HSE06": 2.91, "DD-r²SCAN": 3.46, "HISS": 3.32, "r²SCAN": 2.27}, "Marcus's_barrier_eV": {"HSE06": 1.58, "DD-r²SCAN": 2.29, "HISS": 1.92, "r²SCAN": 0.93}, "emitted_light_eV": {"HSE06": 2.16, "DD-r²SCAN": 2.68, "HISS": 2.5, "r²SCAN": 1.59}, "its_width_at_0_K_eV": {"HSE06": 0.58, "DD-r²SCAN": 0.6, "HISS": 0.61, "r²SCAN": 0.55}, "absorbed_light_that_frees_the_carrier_eV": {"HSE06": 3.65, "DD-r²SCAN": 4.24, "HISS": 4.14}, "doubts_on_the_cross_section": "In HSE06 the capture releases over three times its relaxation energy, where one vibration gives far too little, and other routes usually take over. The coupling along the line is very weak, as it is where symmetry forbids it, so other vibrations, or a band just past the edge, may carry the capture. An attractive centre often captures much faster through its hydrogen-like states.", "direct_multiphonon_cross_section_at_300_K_cm²": {"HSE06": "under 1e-24", "DD-r²SCAN": "under 1e-24", "HISS": "under 1e-24", "r²SCAN": "under 1e-24"}, "in_HSE06": {"coupling_eV_per_u½Å": 0.0, "coupling_taken_at": "Ru_Ge(0)", "Sommerfeld_factor_at_300_K": 14.0}}, "agreement_between_methods": {"the_level_lies": {"in the gap's upper half": "HSE06, DD-r²SCAN, HISS and r²SCAN"}, "the_lower_barrier_on_the_curves_is": {"the electron's": "HSE06, DD-r²SCAN, HISS and r²SCAN"}, "the_electron's_capture_is": {"inverted": "HSE06, DD-r²SCAN and HISS", "not inverted": "r²SCAN"}, "the_hole's_capture_is": {"inverted": "HSE06, DD-r²SCAN, HISS and r²SCAN"}, "range_of_λ_among_the_hybrids_as_percent_of_its_mean": 10}, "atoms_in_HSE06": {"orbital_that_takes_the_carrier": "By Löwdin's projections at x = 0.5 and one k-point, which can make like atoms differ, it has 73% on Ru1 (mostly d), and 0% on the half of the atoms that is furthest from the defect.", "bonds_and_near_distances_that_change_most_Å_from_0_to_-1": ["Ge3–O3 1.895 → 1.847", "Ge4–O5 1.895 → 1.847", "Ge1–O6 1.895 → 1.846", "Ge2–O4 1.895 → 1.847", "O3–Ru1 1.951 → 1.997", "O4–Ru1 1.951 → 1.997"], "columns": "atom | place at x = 0, in Å from the defect's middle | move to x = 1, in Å | moments at x = 0 and 1, in μB | Bader charges likewise", "nearest_atoms": ["Ru1 | 0.00 0.00 0.00 | 0.00 0.00 0.00 | 1.47 0.82 | 2.02 1.67", "O1 | 1.38 1.38 0.00 | 0.02 0.02 0.00 | 0.08 0.04 | -1.22 -1.24", "O2 | -1.38 -1.38 0.00 | -0.02 -0.02 0.00 | 0.08 0.04 | -1.22 -1.24", "O3 | 0.87 -0.87 1.52 | 0.02 -0.02 0.04 | 0.07 0.02 | -1.21 -1.26", "O4 | -0.87 0.87 1.52 | -0.02 0.02 0.04 | 0.07 0.02 | -1.21 -1.26", "O5 | 0.87 -0.87 -1.52 | 0.02 -0.02 -0.04 | 0.07 0.02 | -1.21 -1.26", "O6 | -0.87 0.87 -1.52 | -0.02 0.02 -0.04 | 0.07 0.02 | -1.21 -1.26", "Ge1 | -2.21 2.21 -1.44 | 0.02 -0.02 0.00 | 0.00 0.00 | 2.63 2.63", "Ge2 | -2.21 2.21 1.44 | 0.02 -0.02 0.01 | 0.00 0.00 | 2.63 2.63", "Ge3 | 2.21 -2.21 1.44 | -0.02 0.02 0.00 | 0.00 0.00 | 2.63 2.63", "Ge4 | 2.21 -2.21 -1.44 | -0.02 0.02 -0.01 | 0.00 0.00 | 2.63 2.63"]}, "curves_in_HSE06": {"columns": "x | Q in u½Å | the cell's energy in eV above its own minimum, of Ru_Ge(0) | of Ru_Ge(-1). Brackets mark a point that the curve leaves out, as one charge's electrons are changing their state there or before it, and a dash one that wasn't obtained.", "points": ["-2.47 | -1.97 | 2.602 | –", "-1.81 | -1.45 | 1.401 | (2.994)", "-1.19 | -0.95 | 0.601 | 1.977", "-0.58 | -0.46 | 0.141 | 1.029", "0.00 | 0.00 | 0.000 | 0.416", "0.25 | 0.20 | 0.026 | 0.234", "0.50 | 0.40 | 0.105 | 0.104", "0.75 | 0.60 | 0.237 | 0.026", "1.00 | 0.80 | 0.421 | 0.000", "1.58 | 1.26 | 1.049 | 0.141", "2.19 | 1.75 | 2.023 | 0.602", "2.82 | 2.25 | 3.334 | 1.402", "3.47 | 2.77 | 5.050 | 2.602"]}, "host_crystal": {"primitive_cell_Å": ["0.0000 0.0000 2.8701", "4.4116 0.0000 0.0000", "0.0000 4.4116 0.0000"], "supercell_matrix": [[3, 0, 2], [-3, 2, 0], [-3, 0, 2]], "nearest_image_Å": 12.3, "means_over_directions_in_r²SCAN": {"optical_permittivity": 4.02, "static_permittivity": 13.1, "mean_longitudinal_optical_phonon_meV": 91}, "masses_of_one_band_and_valley_in_HSE06": {"electron": {"density_of_states": 0.27, "harmonic_mean": 0.27}, "hole": {"density_of_states": 1.3, "harmonic_mean": 1.3}}}, "run_times": ["HSE06 relaxation and search for lower electronic states in our DFT code, 3 runs (144 atoms): 28 to 41 s each on one H100.", "HSE06 in our DFT code: both charges' relaxations, the points of both curves, and the searches for lower electronic states (144 atoms): 183 s on one H100.", "HSE06 relaxation of the perfect supercell, and band edges in the primitive cell, in our DFT code (144 atoms): 15 s on one H100.", "HSE06 electron–phonon couplings with the band edges in our DFT code (144 atoms): 145 s on one H100.", "DD-r²SCAN in our DFT code: both charges' relaxations, the points of both curves, and the searches for lower electronic states (144 atoms): 315 s on one H100.", "DD-r²SCAN relaxation of the perfect supercell, and band edges in the primitive cell, in our DFT code (144 atoms): 16 s on one H100.", "HISS in our DFT code: both charges' relaxations, the points of both curves, and the searches for lower electronic states (144 atoms): 240 s on one H100.", "HISS relaxation of the perfect supercell, and band edges in the primitive cell, in our DFT code (144 atoms): 26 s on one H100.", "r²SCAN in our DFT code: both charges' relaxations, the points of both curves, and the searches for lower electronic states (144 atoms): 746 s on 32 vCPUs (AMD EPYC 9755).", "r²SCAN relaxation of the perfect supercell, and band edges in the primitive cell, in our DFT code (144 atoms): 33 s on 32 vCPUs (Intel Xeon)."]}